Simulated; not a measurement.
{"material": "NbNi₃ on AlSb(110)", "family": "metallic compounds on III–V and II–VI semiconductors", "design": {"semiconductor": "AlSb", "face": "(110)", "contact": "NbNi3"}, "name": "NbNi₃ on AlSb(110)", "semiconductor": "AlSb", "semiconductor_face": "(110)", "contact": "NbNi3", "contact_structure": "relaxed from COD 1522733", "contact_space_group": "Pmmn", "spin": "none, so any magnetic order is left out", "terminating_element": null, "segregated_element": null, "method": "Periodic cells of alternating semiconductor and contact, each with two interfaces and its own orientation of the contact, which takes the strain. The learned potential PET-MAD chose each cell's endings and arrangement. Our DFT code then relaxed all but the semiconductor's middle in r²SCAN (PAW, 480 eV). A barrier joins r²SCAN's Fermi level to the bulk's HSE06 band edges through the electrostatic potential in that middle, with spin–orbit coupling in the valence edge. It and the interface energy are means of the cell's two interfaces. The interface energy is against the bulk semiconductor and the strained contact, whose strain energy is the learned potential's, at the chemical potentials given, which are in the middle of any range that is left free, and against the pure element for any added atoms. That with no reservoir has each cell at the potentials that favour it least, of those that the two crystals allow. A relaxation has settled once its forces are under 0.12 eV/Å and the next step promises under 0.03 eV, or once they are under 0.35 eV/Å and two steps have gained under 0.03 eV.", "check_against_measurements": {"summary": "This method failed its comparison with measurements on such contacts. Against 47 published barriers of cleanly laid contacts on III–V crystals, nearly all pure metals and two on an antimony-covered face, it was 0.30 eV off (root mean square), and 0.19 eV too low on average. The difference between two contacts on one crystal was 0.22 eV off, which is worse than the 0.17 eV of predicting none, though the difference between two semiconductors under one metal did beat that. These compounds, the ordered alloys and interface energies are unchecked. So these values are this method's, and aren't known to be a real contact's.", "properties": {}}, "notes": ["with one cell, the barrier is that of the arrangement found, and another search could give a different one", "every interface is clean and at 0 K; the search lets the outer 3 to 4 Å of each crystal mix, which for a reactive metal can take up most or all of the contact, as that may be only 11 Å thick", "the search is short and can miss the lowest arrangement, and the barriers have no image lowering or band bending", "the k-mesh is shifted to leave out the zone's centre, so states at a band's very edge aren't sampled; a negative barrier means that the Fermi level lies in the band, and its size is rough", "VASP supplied the band edges' small steps from the k-mesh to the true extrema, and the spin–orbit shift"], "caution": "Some of these results are doubtful; see the notes after them.", "electron_barrier_eV": 1.43, "hole_barrier_eV": 0.15, "hse06_band_gap_eV": 1.57, "interface_energy_J_per_m2": 0.51, "interface_energy_with_no_reservoir_J_per_m2": 0.74, "values_are": "means over the cells", "cells_without_a_result": 0, "barrier_standard_error_eV": 0.16, "barrier_standard_error_is": "from the difference between a cell's two interfaces", "chemical_potentials_against_the_elements_eV": {"Al": -0.27, "Sb": -0.27, "Nb": -0.56, "Ni": -0.19}, "cells": [{"contact_face": "(010)", "contact_strains_percent": [-2.3, -3.1], "area_angstrom2": 108.0, "formula": "Al56Nb30Ni101Sb52", "electron_barrier_eV": 1.43, "hole_barrier_eV": 0.15, "interface_energy_J_per_m2": 0.51, "rough_electron_barriers_at_the_semiconductors_upper_and_lower_faces_from_the_field_in_its_middle_eV": [1.26, 1.59], "depth_of_the_deepest_atom_whose_bonding_differs_from_the_bulks_angstrom": 4.2, "k_mesh": [4, 2, 1], "largest_force_eV_per_angstrom": 0.053, "relaxation_settled": true, "thickest_mixed_layer_angstrom": 1.1, "contact_atoms": 131, "contact_atoms_over_3.6_angstrom_from_the_semiconductors": 83, "structure_from_the_learned_potential": {"lattice_angstrom": [[8.74, 0.0, 0.0], [0.0, 12.361, 0.0], [0.111, -4.308, 42.154]], "species": ["Ni", "Ni", "Ni", "Ni", "Ni", "Ni", "Ni", "Ni", "Ni", "Ni", "Ni", "Ni", "Nb", "Nb", "Nb", "Nb", "Ni", "Ni", "Ni", "Ni", "Nb", "Nb", "Ni", "Ni", "Ni", "Ni", "Ni", "Ni", "Ni", "Ni", "Ni", "Ni", "Ni", "Ni", "Ni", "Ni", "Al", "Al", "Al", "Al", "Al", "Al", "Al", "Al", "Sb", "Sb", "Sb", "Sb", "Sb", "Sb", "Sb", "Sb", "Al", "Al", "Sb", "Sb", "Al", "Al", "Al", "Al", "Sb", "Sb", "Al", "Al", "Sb", "Sb", "Al", "Al", "Sb", "Sb", "Al", "Al", "Al", "Al", "Sb", "Sb", "Sb", "Sb", "Al", "Al", "Al", "Al", "Sb", "Sb", "Sb", "Sb", "Al", "Al", "Al", "Al", "Sb", "Sb", "Sb", "Sb", "Al", "Al", "Al", "Al", "Sb", "Sb", "Sb", "Sb", "Al", "Al", "Al", "Al", "Sb", "Sb", "Sb", "Sb", "Al", "Al", "Al", "Al", "Sb", "Sb", "Sb", "Sb", "Sb", "Al", "Sb", "Al", "Al", "Sb", "Al", "Sb", "Al", "Al", "Sb", "Sb", "Sb", "Al", "Sb", "Sb", "Sb", "Al", "Sb", "Sb", "Ni", "Al", "Al", "Al", "Al", "Al", "Al", "Ni", "Ni", "Ni", "Ni", "Ni", "Ni", "Ni", "Ni", "Ni", "Ni", "Nb", "Ni", "Ni", "Nb", "Nb", "Ni", "Ni", "Nb", "Nb", "Ni", "Nb", "Ni", "Ni", "Ni", "Ni", "Ni", "Ni", "Ni", "Ni", "Ni", "Ni", "Ni", "Ni", "Ni", "Ni", "Ni", "Ni", "Ni", "Ni", "Ni", "Nb", "Nb", "Nb", "Nb", "Nb", "Nb", "Ni", "Ni", "Ni", "Ni", "Ni", "Ni", "Ni", "Ni", "Ni", "Ni", "Ni", "Ni", "Ni", "Ni", "Ni", "Ni", "Ni", "Ni", "Nb", "Nb", "Nb", "Nb", "Nb", "Nb", "Ni", "Ni", "Ni", "Ni", "Ni", "Ni", "Ni", "Ni", "Ni", "Ni", "Ni", "Ni", "Ni", "Ni", "Ni", "Ni", "Ni", "Ni", "Nb", "Nb", "Nb", "Nb", "Nb", "Nb"], "cartesian_positions_angstrom": [[6.015, 1.735, -18.361], [1.645, 1.736, -18.361], [0.235, 3.809, -18.295], [4.605, 3.809, -18.295], [4.598, 12.026, -18.29], [0.228, 12.026, -18.29], [0.233, 7.93, -18.249], [4.603, 7.93, -18.25], [6.054, 5.872, -18.224], [1.683, 5.873, -18.225], [1.667, 9.975, -18.217], [6.037, 9.975, -18.217], [3.796, 1.734, -17.049], [8.166, 1.733, -17.048], [3.878, 5.874, -16.99], [8.249, 5.874, -16.989], [6.699, 3.809, -16.998], [2.329, 3.809, -16.998], [2.314, 12.026, -16.994], [6.684, 12.026, -16.994], [8.229, 9.974, -16.94], [3.859, 9.974, -16.94], [6.671, 7.93, -16.897], [2.301, 7.93, -16.897], [1.597, 1.723, -15.898], [5.967, 1.723, -15.898], [0.185, 3.733, -15.657], [4.555, 3.733, -15.657], [1.684, 10.036, -15.6], [6.055, 10.036, -15.6], [6.115, 5.837, -15.585], [1.745, 5.837, -15.585], [0.172, 12.1, -15.582], [4.543, 12.1, -15.583], [0.138, 7.926, -15.563], [4.508, 7.926, -15.564], [2.355, 12.206, -14.557], [6.705, 3.591, -14.563], [2.334, 3.591, -14.562], [6.725, 12.206, -14.557], [2.277, 7.996, -14.414], [6.647, 7.995, -14.414], [4.428, 1.763, -14.082], [0.058, 1.763, -14.082], [4.117, 5.7, -14.052], [8.487, 5.7, -14.052], [8.548, 10.113, -13.86], [4.178, 10.113, -13.86], [2.244, 1.811, -12.36], [6.614, 1.811, -12.36], [2.12, 7.859, -11.695], [6.49, 7.86, -11.695], [8.675, 6.399, -11.472], [4.306, 6.398, -11.472], [8.722, 11.122, -10.058], [4.351, 11.121, -10.057], [6.612, 2.944, -9.839], [2.241, 2.944, -9.838], [6.533, 9.648, -9.71], [2.162, 9.647, -9.711], [4.416, 4.479, -9.701], [0.046, 4.479, -9.701], [8.731, 12.295, -7.71], [4.361, 12.296, -7.71], [6.563, 7.791, -7.701], [2.192, 7.791, -7.701], [4.38, 6.222, -7.619], [0.01, 6.222, -7.619], [2.18, 1.484, -7.609], [6.55, 1.485, -7.609], [2.185, 3.09, -5.463], [2.185, 9.27, -5.463], [6.555, 3.09, -5.463], [6.555, 9.27, -5.463], [0.0, 10.816, -5.463], [0.0, 4.635, -5.463], [4.37, 10.816, -5.463], [4.37, 4.635, -5.463], [4.37, 6.18, -3.278], [4.37, 0.0, -3.278], [0.0, 6.18, -3.278], [0.0, 0.0, -3.278], [2.185, 1.545, -3.278], [2.185, 7.725, -3.278], [6.555, 1.545, -3.278], [6.555, 7.725, -3.278], [6.555, 9.27, -1.092], [6.555, 3.09, -1.092], [2.185, 9.27, -1.092], [2.185, 3.09, -1.092], [4.37, 4.635, -1.092], [4.37, 10.816, -1.092], [0.0, 4.635, -1.092], [0.0, 10.816, -1.092], [0.0, 0.0, 1.092], [0.0, 6.18, 1.092], [4.37, 0.0, 1.092], [4.37, 6.18, 1.092], [6.555, 7.725, 1.092], [6.555, 1.545, 1.092], [2.185, 7.725, 1.092], [2.185, 1.545, 1.092], [2.185, 3.09, 3.278], [2.185, 9.27, 3.278], [6.555, 3.09, 3.278], [6.555, 9.27, 3.278], [0.0, 10.816, 3.278], [0.0, 4.635, 3.278], [4.37, 10.816, 3.278], [4.37, 4.635, 3.278], [4.37, 6.18, 5.463], [4.37, 0.0, 5.463], [0.0, 6.18, 5.463], [0.0, 0.0, 5.463], [2.185, 1.545, 5.463], [2.185, 7.725, 5.463], [6.555, 1.545, 5.463], [6.555, 7.725, 5.463], [0.014, 4.449, 7.529], [2.037, 9.52, 7.519], [4.424, 4.473, 7.529], [6.663, 9.514, 7.526], [2.234, 3.001, 7.665], [4.353, 10.911, 7.699], [6.586, 2.932, 7.744], [8.723, 11.143, 7.827], [4.325, 6.353, 9.317], [8.675, 6.292, 9.354], [2.11, 7.767, 9.515], [6.527, 7.79, 9.543], [2.255, 1.742, 10.06], [4.38, 12.256, 10.078], [6.612, 1.527, 10.135], [4.26, 9.832, 11.714], [8.495, 10.082, 11.821], [0.131, 1.356, 11.839], [4.198, 5.559, 11.865], [8.496, 5.433, 11.874], [4.364, 1.516, 11.903], [2.337, 7.767, 12.219], [6.789, 7.779, 12.26], [2.493, 3.299, 12.333], [6.56, 2.956, 12.505], [2.746, 12.079, 12.567], [5.591, 12.167, 12.986], [0.195, 3.441, 13.354], [1.834, 5.584, 13.356], [1.871, 9.868, 13.368], [6.223, 5.599, 13.387], [4.636, 7.744, 13.4], [0.272, 7.725, 13.4], [6.193, 9.862, 13.417], [0.352, 11.903, 13.468], [4.583, 3.638, 13.506], [1.695, 1.528, 13.695], [4.026, 1.531, 14.688], [2.432, 7.768, 14.693], [6.798, 7.721, 14.713], [3.998, 9.888, 14.738], [8.381, 9.762, 14.758], [6.773, 3.6, 14.782], [2.41, 3.588, 14.783], [8.352, 5.652, 14.771], [8.202, 1.522, 14.808], [6.887, 11.8, 14.828], [3.968, 5.715, 14.803], [2.414, 11.868, 14.875], [1.783, 5.671, 16.012], [6.162, 9.784, 16.034], [1.802, 9.788, 16.035], [6.152, 5.678, 16.028], [4.708, 7.777, 16.028], [0.327, 3.591, 16.063], [4.696, 3.602, 16.063], [0.356, 7.714, 16.056], [4.737, 11.869, 16.1], [6.116, 1.538, 16.115], [0.35, 11.849, 16.117], [1.77, 1.556, 16.114], [4.074, 9.799, 17.348], [8.441, 9.781, 17.356], [4.035, 1.561, 17.371], [8.42, 1.553, 17.384], [4.072, 5.68, 17.358], [8.436, 5.662, 17.355], [6.929, 11.847, 17.39], [2.57, 11.853, 17.403], [6.911, 3.611, 17.363], [2.545, 3.622, 17.363], [6.929, 7.726, 17.329], [2.562, 7.733, 17.327], [4.726, 11.858, 18.676], [0.352, 11.852, 18.676], [4.717, 3.615, 18.658], [0.346, 3.615, 18.662], [4.725, 7.732, 18.634], [0.354, 7.722, 18.637], [6.146, 9.781, 18.673], [1.775, 9.782, 18.675], [6.135, 1.557, 18.712], [1.765, 1.561, 18.709], [6.144, 5.674, 18.681], [1.774, 5.676, 18.68], [6.815, 11.853, 19.98], [2.443, 11.856, 19.98], [6.806, 3.617, 19.984], [2.436, 3.62, 19.984], [6.81, 7.724, 19.955], [2.442, 7.726, 19.956], [3.933, 9.788, 19.956], [8.303, 9.783, 19.956], [3.932, 1.562, 19.982], [8.302, 1.559, 19.99], [3.936, 5.671, 19.974], [8.307, 5.668, 19.976], [6.134, 9.787, 21.234], [1.765, 9.787, 21.236], [6.144, 1.565, 21.277], [1.775, 1.566, 21.276], [6.143, 5.664, 21.262], [1.773, 5.666, 21.262], [4.723, 11.857, 21.285], [0.353, 11.855, 21.285], [4.721, 3.618, 21.307], [0.352, 3.617, 21.31], [4.721, 7.725, 21.276], [0.352, 7.724, 21.277], [4.036, 9.789, 22.543], [8.406, 9.788, 22.544], [4.07, 1.566, 22.591], [8.441, 1.565, 22.592], [4.067, 5.667, 22.592], [8.436, 5.667, 22.593], [6.928, 11.867, 22.573], [2.559, 11.868, 22.574], [6.924, 3.62, 22.621], [2.554, 3.62, 22.621], [6.923, 7.714, 22.567], [2.553, 7.714, 22.567]]}, "structure_relaxed_in_r2scan": {"lattice_angstrom": [[8.74, 0.0, 0.0], [0.0, 12.361, 0.0], [0.11, -4.305, 42.176]], "species": ["Ni", "Ni", "Ni", "Ni", "Ni", "Ni", "Ni", "Ni", "Ni", "Ni", "Ni", "Ni", "Nb", "Nb", "Nb", "Nb", "Ni", "Ni", "Ni", "Ni", "Nb", "Nb", "Ni", "Ni", "Ni", "Ni", "Ni", "Ni", "Ni", "Ni", "Ni", "Ni", "Ni", "Ni", "Ni", "Ni", "Al", "Al", "Al", "Al", "Al", "Al", "Al", "Al", "Sb", "Sb", "Sb", "Sb", "Sb", "Sb", "Sb", "Sb", "Al", "Al", "Sb", "Sb", "Al", "Al", "Al", "Al", "Sb", "Sb", "Al", "Al", "Sb", "Sb", "Al", "Al", "Sb", "Sb", "Al", "Al", "Al", "Al", "Sb", "Sb", "Sb", "Sb", "Al", "Al", "Al", "Al", "Sb", "Sb", "Sb", "Sb", "Al", "Al", "Al", "Al", "Sb", "Sb", "Sb", "Sb", "Al", "Al", "Al", "Al", "Sb", "Sb", "Sb", "Sb", "Al", "Al", "Al", "Al", "Sb", "Sb", "Sb", "Sb", "Al", "Al", "Al", "Al", "Sb", "Sb", "Sb", "Sb", "Sb", "Al", "Sb", "Al", "Al", "Sb", "Al", "Sb", "Al", "Al", "Sb", "Sb", "Sb", "Al", "Sb", "Sb", "Sb", "Al", "Sb", "Sb", "Ni", "Al", "Al", "Al", "Al", "Al", "Al", "Ni", "Ni", "Ni", "Ni", "Ni", "Ni", "Ni", "Ni", "Ni", "Ni", "Nb", "Ni", "Ni", "Nb", "Nb", "Ni", "Ni", "Nb", "Nb", "Ni", "Nb", "Ni", "Ni", "Ni", "Ni", "Ni", "Ni", "Ni", "Ni", "Ni", "Ni", "Ni", "Ni", "Ni", "Ni", "Ni", "Ni", "Ni", "Ni", "Ni", "Nb", "Nb", "Nb", "Nb", "Nb", "Nb", "Ni", "Ni", "Ni", "Ni", "Ni", "Ni", "Ni", "Ni", "Ni", "Ni", "Ni", "Ni", "Ni", "Ni", "Ni", "Ni", "Ni", "Ni", "Nb", "Nb", "Nb", "Nb", "Nb", "Nb", "Ni", "Ni", "Ni", "Ni", "Ni", "Ni", "Ni", "Ni", "Ni", "Ni", "Ni", "Ni", "Ni", "Ni", "Ni", "Ni", "Ni", "Ni", "Nb", "Nb", "Nb", "Nb", "Nb", "Nb"], "cartesian_positions_angstrom": [[6.008, 1.735, -18.419], [1.639, 1.736, -18.419], [0.226, 3.817, -18.327], [4.597, 3.817, -18.328], [4.591, 12.014, -18.316], [0.22, 12.015, -18.315], [0.23, 7.927, -18.272], [4.602, 7.925, -18.272], [6.06, 5.864, -18.258], [1.69, 5.865, -18.258], [1.678, 9.974, -18.244], [6.047, 9.975, -18.244], [3.784, 1.736, -17.087], [8.154, 1.735, -17.086], [3.893, 5.864, -17.012], [8.264, 5.865, -17.011], [6.676, 3.81, -17.017], [2.305, 3.81, -17.017], [2.297, 12.03, -17.018], [6.667, 12.031, -17.017], [8.244, 9.981, -16.969], [3.874, 9.98, -16.968], [6.655, 7.926, -16.909], [2.286, 7.926, -16.908], [1.59, 1.726, -15.929], [5.96, 1.726, -15.929], [0.182, 3.729, -15.656], [4.553, 3.729, -15.656], [1.719, 10.036, -15.586], [6.09, 10.036, -15.585], [6.14, 5.832, -15.572], [1.771, 5.832, -15.57], [0.171, 12.111, -15.601], [4.541, 12.11, -15.601], [0.126, 7.916, -15.551], [4.498, 7.914, -15.551], [2.347, 12.233, -14.571], [6.703, 3.566, -14.568], [2.332, 3.567, -14.568], [6.717, 12.234, -14.57], [2.243, 7.985, -14.402], [6.614, 7.985, -14.402], [4.449, 1.755, -14.086], [0.079, 1.755, -14.086], [4.088, 5.714, -14.084], [8.459, 5.714, -14.084], [8.493, 10.101, -13.932], [4.123, 10.099, -13.932], [2.27, 1.808, -12.333], [6.639, 1.808, -12.333], [2.112, 7.84, -11.686], [6.482, 7.84, -11.686], [8.668, 6.369, -11.473], [4.298, 6.369, -11.474], [8.726, 11.141, -10.058], [4.356, 11.142, -10.057], [6.608, 2.945, -9.79], [2.238, 2.945, -9.79], [6.538, 9.664, -9.698], [2.168, 9.664, -9.698], [4.412, 4.472, -9.697], [0.042, 4.472, -9.697], [8.736, 12.294, -7.695], [4.366, 12.295, -7.694], [6.566, 7.79, -7.702], [2.196, 7.79, -7.702], [4.384, 6.224, -7.61], [0.014, 6.224, -7.61], [2.182, 1.473, -7.589], [6.552, 1.473, -7.589], [2.185, 3.09, -5.463], [2.185, 9.27, -5.463], [6.555, 3.09, -5.463], [6.555, 9.27, -5.463], [0.0, 10.816, -5.463], [0.0, 4.635, -5.463], [4.37, 10.816, -5.463], [4.37, 4.635, -5.463], [4.37, 6.18, -3.278], [4.37, 0.0, -3.278], [0.0, 6.18, -3.278], [0.0, 0.0, -3.278], [2.185, 1.545, -3.278], [2.185, 7.725, -3.278], [6.555, 1.545, -3.278], [6.555, 7.725, -3.278], [6.555, 9.27, -1.092], [6.555, 3.09, -1.092], [2.185, 9.27, -1.092], [2.185, 3.09, -1.092], [4.37, 4.635, -1.092], [4.37, 10.816, -1.092], [0.0, 4.635, -1.092], [0.0, 10.816, -1.092], [0.0, 0.0, 1.092], [0.0, 6.18, 1.092], [4.37, 0.0, 1.092], [4.37, 6.18, 1.092], [6.555, 7.725, 1.092], [6.555, 1.545, 1.092], [2.185, 7.725, 1.092], [2.185, 1.545, 1.092], [2.185, 3.09, 3.278], [2.185, 9.27, 3.278], [6.555, 3.09, 3.278], [6.555, 9.27, 3.278], [0.0, 10.816, 3.278], [0.0, 4.635, 3.278], [4.37, 10.816, 3.278], [4.37, 4.635, 3.278], [4.37, 6.18, 5.463], [4.37, 0.0, 5.463], [0.0, 6.18, 5.463], [0.0, 0.0, 5.463], [2.185, 1.545, 5.463], [2.185, 7.725, 5.463], [6.555, 1.545, 5.463], [6.555, 7.725, 5.463], [0.011, 4.445, 7.526], [2.05, 9.526, 7.513], [4.425, 4.467, 7.533], [6.673, 9.522, 7.519], [2.233, 3.001, 7.651], [4.363, 10.922, 7.722], [6.585, 2.924, 7.737], [8.733, 11.152, 7.826], [4.33, 6.334, 9.321], [8.684, 6.269, 9.358], [2.116, 7.752, 9.51], [6.531, 7.772, 9.537], [2.242, 1.744, 10.064], [4.392, 12.266, 10.095], [6.64, 1.541, 10.145], [4.241, 9.818, 11.738], [8.502, 10.022, 11.849], [0.144, 1.362, 11.852], [4.173, 5.57, 11.888], [8.477, 5.45, 11.899], [4.378, 1.518, 11.921], [2.316, 7.762, 12.214], [6.781, 7.795, 12.252], [2.497, 3.278, 12.347], [6.572, 2.965, 12.503], [2.72, 12.116, 12.544], [5.467, 12.125, 13.064], [0.199, 3.434, 13.351], [1.844, 5.575, 13.347], [1.894, 9.894, 13.355], [6.238, 5.619, 13.383], [4.628, 7.731, 13.374], [0.266, 7.708, 13.379], [6.206, 9.865, 13.427], [0.348, 11.904, 13.468], [4.592, 3.653, 13.498], [1.682, 1.529, 13.721], [4.028, 1.564, 14.687], [2.413, 7.76, 14.695], [6.778, 7.722, 14.722], [4.003, 9.859, 14.747], [8.386, 9.767, 14.769], [6.757, 3.608, 14.795], [2.386, 3.599, 14.795], [8.363, 5.636, 14.789], [8.19, 1.53, 14.838], [6.896, 11.826, 14.821], [3.973, 5.717, 14.82], [2.409, 11.865, 14.874], [1.788, 5.67, 16.041], [6.167, 9.784, 16.035], [1.806, 9.788, 16.044], [6.157, 5.68, 16.051], [4.706, 7.769, 16.059], [0.322, 3.598, 16.087], [4.691, 3.62, 16.093], [0.349, 7.708, 16.068], [4.73, 11.87, 16.078], [6.106, 1.549, 16.157], [0.346, 11.833, 16.12], [1.778, 1.553, 16.147], [4.088, 9.797, 17.356], [8.456, 9.782, 17.368], [4.03, 1.566, 17.394], [8.419, 1.556, 17.409], [4.079, 5.681, 17.379], [8.447, 5.661, 17.376], [6.93, 11.847, 17.384], [2.573, 11.854, 17.396], [6.915, 3.616, 17.379], [2.541, 3.619, 17.376], [6.926, 7.728, 17.337], [2.557, 7.732, 17.333], [4.73, 11.854, 18.675], [0.357, 11.848, 18.686], [4.714, 3.622, 18.679], [0.346, 3.62, 18.687], [4.723, 7.73, 18.651], [0.348, 7.723, 18.651], [6.155, 9.783, 18.668], [1.787, 9.781, 18.67], [6.141, 1.559, 18.714], [1.772, 1.561, 18.714], [6.155, 5.676, 18.693], [1.788, 5.677, 18.687], [6.818, 11.853, 19.979], [2.447, 11.857, 19.98], [6.803, 3.622, 20.0], [2.433, 3.621, 19.998], [6.807, 7.721, 19.96], [2.44, 7.722, 19.958], [3.934, 9.791, 19.949], [8.304, 9.786, 19.95], [3.939, 1.559, 19.98], [8.305, 1.558, 19.989], [3.947, 5.672, 19.986], [8.317, 5.67, 19.984], [6.138, 9.786, 21.227], [1.768, 9.788, 21.228], [6.154, 1.566, 21.279], [1.786, 1.567, 21.279], [6.155, 5.664, 21.278], [1.785, 5.664, 21.274], [4.722, 11.86, 21.27], [0.352, 11.858, 21.272], [4.715, 3.615, 21.31], [0.347, 3.617, 21.311], [4.717, 7.725, 21.269], [0.35, 7.724, 21.268], [4.028, 9.789, 22.525], [8.399, 9.789, 22.527], [4.084, 1.567, 22.587], [8.454, 1.566, 22.588], [4.077, 5.665, 22.591], [8.448, 5.667, 22.59], [6.926, 11.865, 22.573], [2.556, 11.866, 22.575], [6.922, 3.618, 22.63], [2.552, 3.618, 22.631], [6.922, 7.718, 22.573], [2.552, 7.718, 22.572]]}}], "notes_on_the_results": {"notes": ["at hole barriers under 0.00 eV the Fermi level is inside r²SCAN's own valence band, whose holes may hold the barrier up", "the search could add or remove atoms at the chemical potentials given, as if from a reservoir, and the interface energy includes what that gained; had the two crystals been their only source, with pure elements left over, the same cells would give 0.74 J/m², or less if those elements reacted in turn"]}, "run_times": ["structure search with the learned potential PET-MAD, 3 runs (116 to 239 atoms): 847 to 1,149 s each on 16 vCPUs (AMD EPYC, Intel Xeon).", "r²SCAN relaxation in our DFT code (239 atoms): 235 s on 60 vCPUs (AMD EPYC).", "r²SCAN single point in our DFT code (239 atoms): 781 s on 60 vCPUs (AMD EPYC)."]}